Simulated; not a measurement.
{"formula": "ScSe", "space_group": "Fm-3m", "property": "phonon-limited electrical resistivity", "method": {"name": "Harmonic phonons and their coupling to the electrons by linear response in r²SCAN, without spin–orbit coupling, and then the Boltzmann equation, whose result our own script scales to the converged plasma energy", "program": "dft", "known_error": "In our tests it gave 0.35 to 1.6 times the measured resistivities of 37 compounds, and typically 0.85 times."}, "notes": ["The mesh of phonons stands for a supercell 19 Å wide. The electrons' smearing of 0.4 eV, with which the phonons were calculated, can hide a weak charge-density wave. For the sums over the Fermi surface, the phonons and their coupling were interpolated onto a much denser mesh.", "In our tests on 20 superconductors, λ in r²SCAN was typically 1.5 times the value inferred from experiment.", "The remaining notes are on the crystal's structure and ground state.", "A real form can lie above another if it is made at high pressure or temperature. DFT can also misrank two forms, as r²SCAN puts rutile above anatase, and hcp Co above bcc."], "caution": "Some of these results are doubtful; see the notes after them.", "values": {"resistivity_300K_microohm_cm": 65, "resistivity_rise_300K_percent_per_K": 0.34, "resistivity_77K_microohm_cm": 14, "resistivity_of_8nm_wire_along_best_of_three_axes_300K_microohm_cm": 72, "current_weighted_mean_free_path_300K_nm": 1.7, "drude_lifetime_300K_fs": 2.1, "electronic_thermal_conductivity_by_wiedemann_franz_300K_W_per_m_K": 11, "plasma_energy_eV": 6.0, "root_mean_square_fermi_speed_1e6_m_per_s": 0.69, "states_of_both_spins_at_fermi_level_per_eV_per_atom": 0.6, "electron_phonon_coupling_lambda": 1.46, "transport_electron_phonon_coupling": 2.45, "phonon_energy_below_which_half_of_the_transport_coupling_lies_meV": 8.4, "phonon_energy_below_which_half_of_the_resistivity_at_77K_lies_meV": 8.0}, "structure": {"cell": {"a": 5.46}, "sites": [["Sc", "4a", 0, 0, 0], ["Se", "4b", 0.5, 0.5, 0.5]], "relaxed_in": "r²SCAN", "starting_structure": "a measured one from the Crystallography Open Database"}, "ground_state": {"method": "r²SCAN", "program": "dft", "energy_above_hull_meV_per_atom": 33, "magnetic_order": "none"}, "notes_on_the_results": {"notes": ["In μΩ cm, the resistivity is 1207 times the transport coupling, λ_tr, over the square of the plasma energy in eV, times 0.99 for how fully 300 K excites the phonons, and times 0.81 for the rest: the current favours the states that scatter least, and the bands change within kT of the Fermi level. The rise with temperature and the value at 77 K are by Ziman's formula, which at 77 K lay 10 to 80% above the full Boltzmann equation in our tests.", "The mean free path is so short that a real crystal's resistivity would begin to saturate, below the value given. The wire is a square one along an edge of the cubic cell, whose walls scatter every electron diffusely. Wires in other directions may differ: in our two tests on cubic metals, they gave up to 7% more in NiAl, and about twice as much in ReO₃.", "The mean free path isn't scaled to the converged plasma energy, and its convergence with the mesh for the Fermi surface wasn't checked. With an eighth of the points on the mesh for the Fermi surface, the resistivity comes out within 1%, and the wire's differs by 4%. The full mesh's density of states is within 3% of the converged one. There were 2 runs, in which the phonons' mesh, the k-points and the Fermi surface's mesh stood for supercells of the following widths. At 15, 46 and 116 Å, the softest phonons depended much on their interpolation, and λ was 1.28. The run at 19, 39 and 139 Å gave this result. Plainly interpolated, some phonons would be imaginary, and only their correction on a finer mesh of k-points makes them real, so λ is rougher than usual.", "Its λ is over 1.3, and one so large is often overstated. In our test, three compounds with one got about two to four times the λ that measurements give. The resistivity rises with λ. Spin fluctuations are left out, and if they are strong here they would add to the resistivity.", "The remaining notes are on the crystal's structure and ground state.", "The crystal lies 33 meV per atom above another structure of this formula, one built by analogy with a form of ScTe, in space group P6_3/mmc."]}, "run_times": {"this_property": ["r²SCAN single point (2 atoms, 6×6×6 k-mesh): 4 s on 4 vCPUs (AMD EPYC).", "r²SCAN relaxation, 2 runs (2 atoms, 2 steps): 5 s (13×13×13 k-mesh) and 7 s (17×17×17 k-mesh) on 4 vCPUs (AMD EPYC).", "r²SCAN DFPT electron–phonon coupling with its ground state, Boltzmann resistivity and Eliashberg equations, 2 runs (2 atoms): 13 min (12×12×12 k-mesh, 4×4×4 q-mesh, 30×30×30 fine k- and q-mesh) and 19 min (10×10×10 k-mesh, 5×5×5 q-mesh, 36×36×36 fine k- and q-mesh) on 16 vCPUs (AMD EPYC).", "Together these used 8.5 vCPU-hours."]}}